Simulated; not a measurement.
{"material": "amorphous C₅₅H₄₅ at 2.090 g/cm³", "nominal_atomic_percent": {"C": 55.0, "H": 45.0}, "how_its_cells_were_made": "Learned potentials (NEPs) cooled 6 melts of about 147 atoms (starting temperature 4000 K) at 8.8 to 140 K/ps, at the stated density. Of several coolings of each, the amorphous one of lowest energy was annealed by the learned potential PET-MAD. The amorphous ones were 6 from NEP89. VASP, in r²SCAN+rVV10 without spin, then relaxed each glass's atoms at 0 K. Springs hindered gas molecules from forming while it was hot. The density is an input. So fast a quench leaves far more dangling bonds than a real film has, and the composition may really crystallise or unmix.", "cell": "Number 5 of 6. One cell's values scatter about the glass's.", "atoms_in_the_cell": {"C": 80, "H": 66}, "structure": {"method": "A learned potential's quench, last relaxed in r²SCAN+rVV10 by our DFT code.", "cubic_cell_side_angstrom": 9.346, "positions_angstrom": {"C": [[7.93, 0.39, 4.75], [3.64, 7.52, 9.22], [2.11, 2.25, 9.19], [7.54, 0.61, 2.2], [8.57, 7.98, 8.13], [8.25, 3.59, 2.87], [2.56, 5.3, 5.06], [1.42, 8.73, 7.64], [0.89, 1.58, 9.11], [8.25, 2.74, 1.76], [1.18, 7.01, 0.13], [9.24, 0.8, 4.58], [4.67, 6.1, 4.1], [3.75, 4.03, 8.57], [0.14, 0.81, 0.78], [7.5, 2.29, 7.1], [6.72, 4.36, 6.38], [7.43, 4.81, 2.81], [3.12, 0.68, 6.46], [4.88, 2.18, 2.4], [8.56, 8.79, 6.87], [0.9, 3.52, 6.17], [4.73, 2.33, 5.5], [6.53, 1.85, 7.94], [2.23, 6.5, 5.78], [5.2, 9.23, 8.34], [5.18, 1.26, 7.7], [5.67, 8.24, 3.96], [0.51, 9.24, 6.66], [0.75, 6.61, 5.87], [0.41, 7.79, 2.8], [3.15, 5.98, 1.48], [2.03, 3.93, 5.29], [6.69, 0.79, 0.88], [0.3, 6.1, 0.93], [0.15, 1.73, 3.47], [3.12, 7.41, 6.33], [8.29, 6.02, 3.11], [5.67, 9.18, 0.44], [8.86, 3.65, 5.36], [5.72, 0.22, 3.64], [8.82, 1.42, 2.06], [2.56, 6.91, 0.48], [3.74, 8.72, 8.41], [8.88, 6.86, 2.0], [4.7, 0.83, 2.95], [1.31, 4.18, 7.6], [7.01, 0.86, 3.66], [4.45, 5.84, 1.21], [6.96, 1.82, 0.01], [7.61, 9.02, 5.91], [0.7, 7.86, 8.5], [3.49, 5.21, 3.93], [4.54, 7.52, 3.73], [2.02, 3.95, 2.28], [2.36, 3.4, 8.43], [9.31, 4.55, 8.17], [0.89, 0.51, 5.49], [2.85, 8.67, 7.18], [4.52, 3.65, 0.49], [5.97, 7.76, 0.79], [2.63, 0.61, 1.67], [8.89, 3.05, 3.94], [4.56, 7.07, 6.37], [3.62, 0.07, 2.6], [4.59, 1.08, 6.31], [4.18, 2.48, 1.13], [6.73, 5.01, 1.46], [7.59, 3.36, 6.13], [9.01, 4.87, 0.25], [2.32, 0.69, 5.2], [5.24, 4.64, 1.43], [3.5, 8.12, 3.07], [7.51, 4.43, 0.33], [6.58, 5.74, 5.91], [5.09, 5.94, 5.57], [7.6, 2.96, 0.6], [2.57, 5.3, 2.67], [3.06, 1.73, 0.78], [4.89, 6.83, 0.25]], "H": [[1.09, 8.38, 2.22], [7.75, 6.74, 3.72], [6.54, 7.76, 4.36], [1.02, 2.45, 6.33], [2.29, 9.13, 1.06], [0.98, 7.26, 3.54], [0.16, 4.07, 0.77], [5.48, 5.75, 3.47], [8.87, 5.29, 7.5], [7.25, 6.0, 5.11], [8.48, 2.1, 7.48], [0.32, 5.72, 5.47], [9.13, 5.69, 3.71], [1.84, 5.1, 7.37], [8.1, 7.0, 8.03], [4.58, 5.04, 5.92], [6.82, 6.42, 6.73], [1.99, 3.42, 4.33], [6.9, 7.48, 0.33], [2.63, 9.2, 4.58], [2.69, 1.43, 7.13], [1.98, 3.88, 1.2], [0.56, 9.19, 1.0], [3.3, 0.22, 8.96], [3.64, 5.11, 8.45], [5.93, 2.44, 2.31], [5.12, 0.3, 5.78], [2.63, 3.14, 2.63], [6.7, 4.69, 3.61], [2.49, 1.58, 4.59], [5.86, 8.59, 7.77], [6.99, 4.66, 8.74], [5.73, 2.44, 5.1], [6.91, 1.94, 3.78], [1.77, 0.92, 2.23], [9.13, 8.45, 3.38], [6.62, 8.66, 6.07], [5.33, 6.31, 8.73], [0.38, 7.43, 5.29], [1.22, 1.88, 3.34], [0.42, 6.71, 6.89], [1.02, 3.83, 2.65], [7.77, 8.89, 2.18], [4.45, 1.83, 8.27], [8.7, 3.68, 8.02], [2.89, 3.47, 5.78], [0.28, 1.91, 8.29], [8.01, 8.49, 8.91], [4.55, 3.21, 6.1], [1.74, 5.9, 3.02], [4.5, 2.88, 3.14], [8.61, 0.53, 0.22], [1.01, 5.58, 1.53], [2.61, 7.58, 2.87], [6.76, 6.07, 1.33], [8.11, 7.44, 1.52], [8.71, 4.69, 5.13], [4.37, 3.73, 7.71], [6.05, 7.67, 1.86], [4.82, 6.86, 7.4], [5.11, 7.96, 6.12], [5.99, 4.12, 7.14], [5.0, 4.27, 2.41], [4.78, 0.07, 1.01], [4.03, 2.32, 4.68], [3.91, 4.2, 3.95]]}}, "density": {"method": "It's an input.", "g_per_cm3": 2.09}, "pressure": {"method": "The static pressure at that density, in r²SCAN+rVV10 by our DFT code.", "known_error": "It was within 1.5 GPa of VASP's in 19 films. It depends on the quench, and isn't a prediction of a deposited film's stress.", "caution": "Some of these results are doubtful; see the notes after them.", "gpa": 16.0, "notes_on_the_results": {"caution": ["At this density the quenched network is strongly compressed, so the values below aren't those of a film that is free of stress."]}}, "thermal_conductivity": {"method": "Calculated by the harmonic theory of Allen and Feldman, in r²SCAN+rVV10 without spin, by our plane-wave PAW DFT code. That relaxed the cell's atoms again at its volume, to 0.003 eV/Å, and found its force constants by perturbation theory, at 500 eV and the k-point (¼, ¼, ¼). They were interpolated to 4×4×4 wavevectors. The long-ranged forces of the Born charges are left out in this cell, where the filled and empty levels at that k-point, which may be a defect's, lie within 0.5 eV, and the levels there are smeared by 0.05 eV. A mode's diffusivity sums its couplings to the others by the heat flux, and we gave that sum's delta function a Gaussian's standard deviation of 2.6 meV, which is four spacings of the lower half of the modes. The modes have Bose–Einstein statistics, and the structure is frozen at every temperature. Anharmonicity, the long free paths of sound waves, any electrons' heat and a film's interfaces are left out.", "known_error": "It failed its check, and can read far too low. For 17 films of silicon nitride, silicon and carbon at room temperature, it gave a median 0.7 of the measured value, and 0.4 to 1.0 for eight in ten. It told them apart no better than one constant does. Hydrogenated silicon came out at a third of the measured value, and a bulk diamond-like carbon at under a tenth. Three carbon films read 0.8 to 1.5 at room temperature, and 0.4 to 0.9 at 100 K.", "cautions": ["Some of these results are doubtful; see the notes after them."], "at_300_k_w_per_m_k": 1.29, "along_x_y_and_z_at_300_k_w_per_m_k": [1.36, 1.18, 1.33], "by_temperature_w_per_m_k": {"100 K": 0.409, "150 K": 0.689, "200 K": 0.93, "250 K": 1.13, "300 K": 1.29, "400 K": 1.54, "500 K": 1.7, "600 K": 1.82}, "notes_on_the_results": {"cautions": ["In this cell, halving or doubling the Gaussian changes the value at 100 K by 14%."]}}, "run_times": ["r²SCAN+rVV10 relaxation, perturbation theory and Allen–Feldman sums in our DFT code (146 atoms): 484 s on 16 vCPUs (AMD EPYC)."]}